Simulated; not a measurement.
{"formula": "C3H6N6O5", "space_group": "P2_1/c", "property": "electric field gradients and quadrupole couplings", "method": {"name": "r²SCAN+rVV10", "program": "dft", "known_error": "In our tests on 74 crystals, 83 quadrupole couplings of various elements lay typically 10% from the measured ones, and within 25% four times in five, though small ones can be far off."}, "notes": ["The gradients are for atoms at rest. Vzz is the tensor's principal value of largest size. A coupling is the size of eQVzz/h, for the isotope's tabulated quadrupole moment Q (Stone, IAEA, INDC(NDS)-0833, 2021). A site's number counts its element's sites in the structure's order.", "Our tests had no ²H, and no ¹⁴N in a molecule. Where water or a CH₃, NH₃ or NH₄ group turns, a measured coupling is an average, and can be far smaller.", "The remaining notes are on the crystal's structure and ground state.", "In a crystal of molecules, the gap in r²SCAN+rVV10 was typically 35 to 45% narrower than by G₀W₀ in our tests."], "caution": "Some of these results are doubtful; see the notes after them.", "structure": {"cell": {"a": 10.003, "b": 7.665, "c": 9.985, "beta": 103.55}, "sites": [["C", "4e", 0.1497, 0.1077, 0.0336], ["C", "4e", 0.253, 0.0319, 0.2368], ["C", "4e", 0.2784, 0.024, 0.3853], ["H", "4e", 0.0175, 0.7395, 0.0382], ["H", "4e", 0.0451, 0.1524, 0.8367], ["H", "4e", 0.3401, 0.5629, 0.3893], ["H", "4e", 0.3407, 0.5882, 0.2202], ["H", "4e", 0.4507, 0.7059, 0.3405], ["H", "4e", 0.4733, 0.4939, 0.3262], ["O", "4e", 0.093, 0.6476, 0.8559], ["O", "4e", 0.1467, 0.1344, 0.1664], ["O", "4e", 0.1882, 0.5736, 0.0656], ["O", "4e", 0.4028, 0.1314, 0.5919], ["O", "4e", 0.4492, 0.2182, 0.4006], ["N", "4e", 0.059, 0.1907, 0.9358], ["N", "4e", 0.1849, 0.5684, 0.9404], ["N", "4e", 0.2488, 0.0001, 0.0215], ["N", "4e", 0.3142, 0.5479, 0.6548], ["N", "4e", 0.3801, 0.1283, 0.4639], ["N", "4e", 0.4, 0.589, 0.3191]], "relaxed_in": "r²SCAN+rVV10", "starting_structure": "a measured one from the Crystallography Open Database"}, "values": {"sites": {"C1": {"Vzz_1e21_V_per_m2": -2.61, "asymmetry": 0.36}, "C2": {"Vzz_1e21_V_per_m2": 2.99, "asymmetry": 0.53}, "C3": {"Vzz_1e21_V_per_m2": -4.45, "asymmetry": 0.5}, "H1": {"Vzz_1e21_V_per_m2": 3.33, "asymmetry": 0.16, "isotope": "2H", "quadrupole_coupling_size_MHz": 0.23, "highest_NQR_line_MHz": 0.182}, "H2": {"Vzz_1e21_V_per_m2": 3.58, "asymmetry": 0.17, "isotope": "2H", "quadrupole_coupling_size_MHz": 0.247, "highest_NQR_line_MHz": 0.196}, "H3": {"Vzz_1e21_V_per_m2": 2.35, "asymmetry": 0.02, "isotope": "2H", "quadrupole_coupling_size_MHz": 0.163, "highest_NQR_line_MHz": 0.123}, "H4": {"Vzz_1e21_V_per_m2": 2.99, "asymmetry": 0.01, "isotope": "2H", "quadrupole_coupling_size_MHz": 0.206, "highest_NQR_line_MHz": 0.155}, "H5": {"Vzz_1e21_V_per_m2": 2.94, "asymmetry": 0.01, "isotope": "2H", "quadrupole_coupling_size_MHz": 0.203, "highest_NQR_line_MHz": 0.153}, "H6": {"Vzz_1e21_V_per_m2": 3.07, "asymmetry": 0.02, "isotope": "2H", "quadrupole_coupling_size_MHz": 0.212, "highest_NQR_line_MHz": 0.16}, "O1": {"Vzz_1e21_V_per_m2": 20.9, "asymmetry": 0.91, "isotope": "17O", "quadrupole_coupling_size_MHz": 12.9, "highest_NQR_line_MHz": 3.46}, "O2": {"Vzz_1e21_V_per_m2": 13.8, "asymmetry": 0.28, "isotope": "17O", "quadrupole_coupling_size_MHz": 8.51, "highest_NQR_line_MHz": 2.51}, "O3": {"Vzz_1e21_V_per_m2": 20.7, "asymmetry": 0.94, "isotope": "17O", "quadrupole_coupling_size_MHz": 12.8, "highest_NQR_line_MHz": 3.41}, "O4": {"Vzz_1e21_V_per_m2": 20.7, "asymmetry": 0.93, "isotope": "17O", "quadrupole_coupling_size_MHz": 12.8, "highest_NQR_line_MHz": 3.42}, "O5": {"Vzz_1e21_V_per_m2": 20.8, "asymmetry": 0.95, "isotope": "17O", "quadrupole_coupling_size_MHz": 12.9, "highest_NQR_line_MHz": 3.43}, "N1": {"Vzz_1e21_V_per_m2": -8.59, "asymmetry": 0.38, "Vzz_axis": "at 84° to the line to its nearest atom, an H", "isotope": "14N", "quadrupole_coupling_size_MHz": 4.25, "highest_NQR_line_MHz": 3.59}, "N2": {"Vzz_1e21_V_per_m2": 1.62, "asymmetry": 0.79, "Vzz_axis": "at 29° to its shortest bond (to O)", "isotope": "14N", "quadrupole_coupling_size_MHz": 0.8, "highest_NQR_line_MHz": 0.758}, "N3": {"Vzz_1e21_V_per_m2": 8.32, "asymmetry": 0.46, "Vzz_axis": "at 51° to its shortest bond (to C)", "isotope": "14N", "quadrupole_coupling_size_MHz": 4.11, "highest_NQR_line_MHz": 3.56}, "N4": {"Vzz_1e21_V_per_m2": -9.38, "asymmetry": 0.39, "Vzz_axis": "at 39° to its shortest bond (to C)", "isotope": "14N", "quadrupole_coupling_size_MHz": 4.63, "highest_NQR_line_MHz": 3.93}, "N5": {"Vzz_1e21_V_per_m2": -1.54, "asymmetry": 0.96, "Vzz_axis": "at 60° to its shortest bond (to O)", "isotope": "14N", "quadrupole_coupling_size_MHz": 0.763, "highest_NQR_line_MHz": 0.755}, "N6": {"Vzz_1e21_V_per_m2": -0.61, "asymmetry": 0.57, "Vzz_axis": "towards a neighbouring H", "isotope": "14N", "quadrupole_coupling_size_MHz": 0.299, "highest_NQR_line_MHz": 0.267}}}, "ground_state": {"method": "r²SCAN+rVV10", "program": "dft", "energy_above_hull_meV_per_atom": 468, "magnetic_order": "none"}, "notes_on_the_results": {"notes": ["By Löwdin's projections, N1's p orbital along the axis of Vzz holds 1.69 electrons, and the two across it 1.28 each on average; N3's p orbital along the axis of Vzz holds 0.99 electrons, and the two across it 1.43 each on average; N4's p orbital along the axis of Vzz holds 1.55 electrons, and the two across it 1.10 each on average. These counts move charge from anions to cations, so they compare only between sites with like neighbours, and to about 0.03 electron. In our tests such counts followed large changes of a gradient, but not always those of about 10%.", "Where the asymmetry is near 1, Vzz's sign and axis say little."]}, "run_times": {"this_property": ["r²SCAN+rVV10 single point with electric field gradients (80 atoms, 54 k-points): 70 s on 16 vCPUs (Intel Xeon).", "r²SCAN+rVV10 single point (80 atoms, 54 k-points): 76 s on 16 vCPUs (Intel Xeon).", "Together these used 39 vCPU-minutes."]}}